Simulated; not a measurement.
{"formula": "Ni6SbAs", "space_group": "P4/mmm", "property": "magnetic moments under pressure", "method": {"name": "r²SCAN, from cells of slightly less and more volume with the shape and atoms relaxed, at 0 K", "program": "dft", "known_error": "In our tests of r²SCAN on three strongly magnetic metals, the net moment's fall with pressure was within 12% of the measured one in two of them, but three times too small in YFe₂, and in 29 crystals whose d ln m/d ln V was 1 or more, another meta-GGA found no magnetic order in half, and typically differed by a factor of two in the rest."}, "notes": ["The values leave out spin–orbit coupling."], "caution": "Some of these results are doubtful; see the notes after them.", "values": {"log_moment_slope_with_log_volume": null, "hydrostatic_bulk_modulus_GPa": 171}, "structure": {"cell": {"a": 3.639, "c": 7.213}, "sites": [["Ni", "1a", 0, 0, 0], ["Ni", "1b", 0, 0, 0.5], ["Ni", "4i", 0, 0.5, 0.2618], ["Sb", "1c", 0.5, 0.5, 0], ["As", "1d", 0.5, 0.5, 0.5]], "relaxed_in": "r²SCAN", "starting_structure": "a calculated one from the Alexandria database"}, "ground_state": {"method": "r²SCAN", "program": "dft", "energy_above_hull_meV_per_atom": 68, "magnetic_order": "ferromagnetic", "kind_of_order_is_decided_in_this_method": false}, "notes_on_the_results": {"notes": ["With 2% less and more volume (steps of 0.02 in ln V), and the shape and atoms relaxed, in the same magnetic order, the pressure changes by +3.88 and −2.94 GPa, which is a bulk modulus of 171 GPa. Each 1% of volume changes a by 0.33% and c by 0.35%.", "The integral of the spin density's size, which is 0.15 μB per atom, changes by −30.66% when squeezed and by +98.56% when stretched. Those make no single slope, as where the spin state changes. The squeezed side alone gives a d ln m/d ln V of 15.33 and the stretched side 49.28, and neither counts as a result.", "The remaining notes are on the crystal's structure and ground state.", "The magnetic order is undecided, since the lowest states are too close to rank with confidence. DFT often gives a metal weak moments that the real one lacks, so this one's may not be real."]}, "run_times": {"this_property": ["r²SCAN relaxation in a fixed cell, 7 runs (8 atoms, 968 k-points, spin-polarised): from 15 s (1 step) to 60 s (3 steps) on 16 vCPUs (Intel Xeon), summing to 3.2 min."]}}